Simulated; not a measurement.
{"formula": "SrMgF4", "space_group": "P2_1", "property": "relaxed structure and ground state", "method": {"name": "BLYP", "program": "dft", "in_general": "The crystal is relaxed with density functional theory in a plane-wave PAW code, using BLYP, a GGA functional, with spin. DFT starts from a learned potential's guess (PET-MAD or PET-OMat) where that lies near the starting structure, and from the starting structure too where the guess goes far. A few collinear magnetic orders are tried wherever a moment survives, and the relaxation keeps the starting symmetry unless such an order lowers it. All this is at 0 K, for perfectly ordered crystals, without zero-point energy, spin–orbit coupling, a Hubbard U or long-range dispersion forces."}, "structure": {"cell": {"a": 7.746, "b": 17.18, "c": 7.942, "beta": 104.8}, "sites": [["Sr", "2a", 0.1593, 0, 0.1627], ["Sr", "2a", 0.1421, 0.6691, 0.6605], ["Sr", "2a", 0.1663, 0.3348, 0.6667], ["Sr", "2a", 0.1876, 0.6814, 0.1689], ["Sr", "2a", 0.197, 0.0139, 0.6784], ["Sr", "2a", 0.2218, 0.3533, 0.1807], ["Mg", "2a", 0.3287, 0.8584, 0.4573], ["Mg", "2a", 0.3325, 0.8561, 0.9571], ["Mg", "2a", 0.3326, 0.1912, 0.9598], ["Mg", "2a", 0.3403, 0.1917, 0.4573], ["Mg", "2a", 0.3414, 0.5238, 0.463], ["Mg", "2a", 0.3428, 0.5246, 0.9595], ["F", "2a", 0.0927, 0.9183, 0.8784], ["F", "2a", 0.1008, 0.5846, 0.3853], ["F", "2a", 0.1007, 0.9226, 0.4213], ["F", "2a", 0.0991, 0.2562, 0.9237], ["F", "2a", 0.1148, 0.2592, 0.3788], ["F", "2a", 0.1104, 0.5881, 0.9177], ["F", "2a", 0.1656, 0.764, 0.4305], ["F", "2a", 0.1714, 0.0991, 0.4056], ["F", "2a", 0.1735, 0.4327, 0.9027], ["F", "2a", 0.1865, 0.0951, 0.9359], ["F", "2a", 0.2084, 0.4263, 0.4468], ["F", "2a", 0.2112, 0.7562, 0.9086], ["F", "2a", 0.2833, 0.194, 0.6945], ["F", "2a", 0.2854, 0.8569, 0.1961], ["F", "2a", 0.3299, 0.5474, 0.7086], ["F", "2a", 0.3435, 0.5044, 0.2106], ["F", "2a", 0.3677, 0.8722, 0.7159], ["F", "2a", 0.3684, 0.2033, 0.216], ["F", "2a", 0.4228, 0.9711, 0.4542], ["F", "2a", 0.4287, 0.9666, 0.008], ["F", "2a", 0.4288, 0.3045, 0.9588], ["F", "2a", 0.4384, 0.6326, 0.4458], ["F", "2a", 0.451, 0.2984, 0.5133], ["F", "2a", 0.4494, 0.6301, 0.035]], "relaxed_in": "BLYP", "starting_structure": "a measured one from the Crystallography Open Database", "before_relaxation": {"space_group": "P2_1", "cell": {"a": 7.493, "b": 16.925, "c": 7.825, "beta": 105.04}, "sites": [["Sr", "2a", 0.1619, 0, 0.1651], ["Sr", "2a", 0.1635, 0.6701, 0.6649], ["Sr", "2a", 0.1692, 0.3342, 0.6655], ["Sr", "2a", 0.1836, 0.6773, 0.1689], ["Sr", "2a", 0.2084, 0.0159, 0.6802], ["Sr", "2a", 0.2217, 0.3509, 0.1805], ["Mg", "2a", 0.329, 0.8571, 0.4579], ["Mg", "2a", 0.3296, 0.8553, 0.9568], ["Mg", "2a", 0.3317, 0.1908, 0.9597], ["Mg", "2a", 0.3367, 0.1904, 0.4568], ["Mg", "2a", 0.3366, 0.5228, 0.4621], ["Mg", "2a", 0.3408, 0.523, 0.9577], ["F", "2a", 0.0934, 0.9186, 0.8749], ["F", "2a", 0.0952, 0.5835, 0.3906], ["F", "2a", 0.0993, 0.922, 0.4246], ["F", "2a", 0.1006, 0.2561, 0.9221], ["F", "2a", 0.1079, 0.2565, 0.3804], ["F", "2a", 0.1103, 0.5874, 0.9095], ["F", "2a", 0.1631, 0.7637, 0.4274], ["F", "2a", 0.1717, 0.0972, 0.4035], ["F", "2a", 0.1715, 0.4314, 0.9036], ["F", "2a", 0.1778, 0.0958, 0.9344], ["F", "2a", 0.2035, 0.4248, 0.4416], ["F", "2a", 0.2036, 0.7564, 0.9114], ["F", "2a", 0.2838, 0.1893, 0.6962], ["F", "2a", 0.2872, 0.8586, 0.1963], ["F", "2a", 0.3337, 0.5418, 0.7102], ["F", "2a", 0.3437, 0.5101, 0.2099], ["F", "2a", 0.3753, 0.867, 0.719], ["F", "2a", 0.3776, 0.2042, 0.2174], ["F", "2a", 0.4252, 0.97, 0.4613], ["F", "2a", 0.4286, 0.966, 0.0008], ["F", "2a", 0.4302, 0.3029, 0.9537], ["F", "2a", 0.4351, 0.6329, 0.4534], ["F", "2a", 0.4467, 0.297, 0.5192], ["F", "2a", 0.4481, 0.6293, 0.0251]]}}, "values": {"volume_Å3_per_atom": 14.19, "density_g_per_cm3": 3.66, "formation_energy_eV_per_atom": -3.874, "band_gap_eV": 6.68, "least_direct_gap_eV": 6.68, "magnetic_order": "none"}, "measured": ["Measured at 298 K: a = 7.493 Å, b = 16.925 Å, c = 7.825 Å and β = 105.04° (Ishizawa et al., Acta Crystallographica C, 2001; COD 2012071). The relaxed volume is 6.6% larger. In the measured cell, the relaxed fractional coordinates put every atom within 0.16 Å of its measured place."], "notes_on_the_results": {"notes": ["Relaxed SrMgF₄: space group P2_1, 72 atoms in the primitive cell, 14.19 Å³ per atom, 3.66 g/cm³", "Neighbours: Sr1 and Sr3 have 9 F at 2.43 to 2.85 Å. Sr2 has 7 F at 2.42 to 2.64 Å [1 more F at 3.25 Å]. Sr4 has 10 F (7 at 2.48 to 2.67 and 3 at 3.10 to 3.26 Å) [1 more F at 3.83 Å]. Sr5 has 9 F at 2.49 to 3.16 Å [2 more F at 3.39 to 3.45 Å]. Sr6 has 10 F at 2.48 to 3.09 Å [1 more F at 3.65 Å]. Mg1, Mg2, Mg3, Mg4, Mg5 and Mg6 have 6 F at 1.95 to 2.10 Å [MgF₆ octahedron, angles 78 to 101°]. F1, F2, F3, F4, F5, F6, F7, F8 and F9 have 1 Mg at 2.03 to 2.10 Å and 3 Sr at 2.48 to 2.77 Å. F10, F11 and F12 have 1 Mg at 1.95 to 1.98 Å and 2 Sr at 2.42 to 2.49 Å. F13, F14 and F17 have 2 Mg at 2.01 to 2.04 Å (157 to 161° apart) and 2 Sr (1 at 2.57 to 2.75 and 1 at 3.09 to 3.16 Å). F15, F16, F18, F22 and F24 have 2 Mg at 1.97 to 2.04 Å (138 to 162° apart) and 1 Sr at 2.52 to 2.80 Å. F19, F20, F21 and F23 have 2 Mg at 1.96 to 2.09 Å (135 to 144° apart) and 2 Sr at 2.71 to 2.94 Å. The shortest Sr–Mg distance is 3.40 Å, Mg–Mg 3.74 Å and Sr–Sr 3.94 Å.", "Formation energy: −3.874 eV per atom, from fcc Sr (space group Fm-3m), hcp Mg (space group P6_3/mmc) and F₂ molecules.", "Magnetism: no moments survive from a start with parallel spins.", "Band gap (BLYP): 6.68 eV, direct, at Γ."]}, "run_times": {"this_calculation": ["The learned potential PET-MAD, first guess at the structure, which DFT may not use (72 atoms): 14 s on 4 vCPUs (Intel Xeon).", "BLYP single point, 2 runs (72 atoms): 57 s (12 k-points, spin-polarised) and 1.9 min (48 k-points) on 16 vCPUs (Intel Xeon).", "BLYP relaxation (72 atoms, 12 k-points, 6 steps): 94 s on 16 vCPUs (Intel Xeon).", "BLYP single point with band energies, 2 runs (72 atoms, 12 k-points): 53 s (bands at 5 k-points) and 2.9 min (bands at 42 k-points) on 16 vCPUs.", "Together these used 2.2 vCPU-hours."]}}